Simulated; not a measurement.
{"formula": "LaScS3", "space_group": "Pnma", "property": "elastic stiffness", "method": {"name": "r²SCAN, from the stresses under strains of about 1% with the atoms relaxed, at 0 K", "program": "dft", "known_error": "In our tests of r²SCAN on semiconductors and insulators without moments, the bulk modulus was typically 6% from the measured one (167 crystals), and the shear modulus 4%, mostly too high (57)."}, "notes": ["The constants are the independent ones, in Voigt's notation, with x along a and y in the plane of a and b.", "The first three moduli are a polycrystal's, as Hill's means of Reuss's and Voigt's bounds, and they give the sound speeds and the Debye temperature. The hydrostatic bulk modulus is a single crystal's, in the limit of zero pressure. The minimum conductivity is Cahill's estimate of what vibrations alone would carry in the same solid fully disordered, at high temperature, and isn't the crystal's.", "An elastically stable crystal can still have unstable vibrations."], "caution": "The crystal's structure or ground state is in some doubt; see the notes after the results.", "structure": {"cell": {"a": 8.124, "b": 3.952, "c": 13.515}, "sites": [["La", "4c", 0.0825, 0.25, 0.1735], ["Sc", "4c", 0.3393, 0.25, 0.9457], ["S", "4c", 0.1924, 0.25, 0.7836], ["S", "4c", 0.3413, 0.25, 0.5149], ["S", "4c", 0.481, 0.25, 0.113]], "relaxed_in": "r²SCAN", "starting_structure": "a calculated one from the Alexandria database"}, "values": {"bulk_modulus_GPa": 78.0, "shear_modulus_GPa": 41.2, "young_modulus_GPa": 105, "poisson_ratio": 0.28, "elastically_stable": true, "elastic_constants_GPa": {"C11": 88.2, "C12": 60.0, "C13": 56.8, "C22": 148, "C23": 55.6, "C33": 141, "C44": 52.1, "C55": 39.3, "C66": 58.3}, "density_g_per_cm3": 4.29, "hydrostatic_bulk_modulus_GPa": 75.8, "bulk_modulus_bounds_GPa": [75.8, 80.2], "shear_modulus_bounds_GPa": [38.9, 43.6], "universal_anisotropy_index": 0.67, "bulk_over_shear_modulus": 1.89, "young_moduli_along_x_y_z_GPa": [54.1, 104, 102], "linear_compressibilities_along_x_y_z_per_TPa": [7.7, 2.52, 2.99], "longitudinal_sound_speed_km_per_s": 5.57, "transverse_sound_speed_km_per_s": 3.1, "mean_sound_speed_km_per_s": 3.45, "debye_temperature_K": 369, "minimum_lattice_thermal_conductivity_W_per_m_K": 0.84}, "ground_state": {"method": "r²SCAN", "program": "dft", "energy_above_hull_meV_per_atom": 33, "magnetic_order": "none"}, "notes_on_the_results": {"notes": ["The remaining notes are on the crystal's structure and ground state.", "The crystal lies 33 meV per atom above another structure of this formula, one from the Materials Project in space group Pnma too but with its atoms arranged differently.", "At its size, the gap in r²SCAN is typically 20 to 40% too narrow, by our tests, and can be under half the real one."]}, "run_times": {"this_property": ["r²SCAN relaxation in a fixed cell for the elastic constants, 7 runs (20 atoms, 165 k-points): from 16 s (1 step) to 85 s (5 steps) on 16 vCPUs, summing to 4.4 min."]}}